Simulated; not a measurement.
{"formula": "Fe4Te3Se", "space_group": "Imm2", "property": "plasma frequency and Fermi velocity", "method": {"name": "r²SCAN+rVV10", "program": "The DFT code and BoltzTraP2 26.3.1", "known_error": "In our tests on 28 metals, its plasma frequencies missed the measured ones by 13% in the median and were mostly too high, most of all in the magnets Fe and FeSn, at 1.7 and 2.6 times the measured."}, "notes": ["BoltzTraP2 interpolated the bands from 438 irreducible k-points. The sums over the Fermi surface are at 300 K, without spin–orbit coupling, averaged over magnetic domains. The plasma frequency is Drude's, unscreened. All electrons are taken to have one mean free path λ, which isn't calculated. Correlations that make electrons heavier are left out.", "These are the figures of the magnetic order that is given, and can change much with that order.", "The remaining notes are on the crystal's structure and ground state.", "In square sheets of Fe in tetrahedra, r²SCAN gives moments that are too large, and often a gap. Real crystals with such sheets are mostly metals, with smaller moments or, as in FeSe and LiFeAs, no magnetic order.", "r²SCAN+rVV10 can give a metal moments that are too large, or that the real one lacks, and can choose the wrong order."], "caution": "Some of these results are doubtful; see the notes after them.", "values": {"plasma_frequency_eV": 0.46, "rms_fermi_velocity_1e5_m_per_s": 1.5, "resistivity_times_mean_free_path_1e-16_ohm_m2": 365, "lowest_plasma_frequency_eV": 0.24, "highest_plasma_frequency_eV": 0.54, "resistivity_times_mean_free_path_along_best_axis_1e-16_ohm_m2": 267, "resistivity_times_mean_free_path_along_worst_axis_1e-16_ohm_m2": null}, "structure": {"cell": {"a": 5.498, "b": 5.521, "c": 12.603}, "sites": [["Fe", "8e", 0.2334, 0.2309, 0], ["Te", "2a", 0, 0, 0.1545], ["Te", "2a", 0, 0, 0.6295], ["Te", "2b", 0, 0.5, 0.8635], ["Se", "2b", 0, 0.5, 0.3841]], "relaxed_in": "r²SCAN+rVV10", "starting_structure": "a calculated one from the Materials Project"}, "ground_state": {"method": "r²SCAN+rVV10", "program": "dft", "energy_above_hull_meV_per_atom": 0, "magnetic_order": "antiferromagnetic"}, "notes_on_the_results": {"notes": ["The plasma frequency is 0.54 eV along b, 0.54 along a and 0.24 along c, with a root mean square of 0.46. On their own k-mesh, these sums have 0.087 states per eV and atom at the Fermi level.", "The resistivity times λ is 267 × 10⁻¹⁶ Ω m² along b, 278 along a and 1100 along c, with a harmonic mean of 365. A product of over 999 isn't given as a value, since it is only rough, and the k-mesh's noise can make it far too low.", "In this method it has few carriers, whose number rests on a slight overlap of the bands, so these figures are only rough.", "The remaining notes are on the crystal's structure and ground state.", "The crystal's relaxation began in space group I4mm with 8 atoms in the primitive cell, and didn't keep that symmetry."]}, "run_times": {"this_property": ["r²SCAN+rVV10 single point with band energies, 5 runs (16 atoms, 256 k-points, spin-polarised): from 33 s (bands at 63 k-points) to 7.5 min (bands at 320 k-points) on 16 vCPUs, summing to 20 min.", "BoltzTraP2, band interpolation and Boltzmann transport, 3 runs (16 atoms, 10 bands): from 3 s (63 irreducible k-points) to 4 s (438 irreducible k-points) on 4 vCPUs (AMD EPYC), summing to 10 s.", "Together these used 5.3 vCPU-hours."]}}